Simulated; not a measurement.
{"material": "Pd(111) on YF₃(001) (β-YF₃ structure)", "family": "metal films on oxides and halides", "design": {"metal": "Pd(111)", "substrate": "YF3(001)"}, "interface": "Pd(111) on YF₃(001) (β-YF₃ structure)", "metal_structure": "fcc", "model": "A clean film on a clean face, at 0 K. It is strained to a common cell with at least six of its atoms to a layer, and never to a smaller one or a multiple of that, even where the two lattices match, so it usually meets the face at many different sites. The work of adhesion is the work to part them, or twice the metal's surface energy if that is less. The contact angle follows from it by the Young–Dupré equation.", "method": "r²SCAN+rVV10 with PAW at 450 eV, in the DFT code. The learned potential PET-MAD searched for the face's reconstruction and the film's placing, and DFT relaxed the lowest that it found, with the ceramic's lower half held and the film's outer layers rigid. There is no dipole correction. Each material's crystal and surface energy, and an insulator's band edges, were calculated once beforehand, and aren't among this design's timed runs.", "check_against_measurements": {"summary": "The work of adhesion was compared with published wetting, mostly read at second hand (Harding 1970, Ogino 1973, Li 1992, Gladkikh 2015, and others). Nearly all is of liquid drops, whose works were divided by 0.78, the median ratio of the liquids' measured tensions to the calculated surface energies. On 46 pairs, changes were 0.73 J/m² off, against 0.84 for predicting none, but changes of substrate alone were no better than predicting none, and Fe, Co and Ni on silica came out about 1 J/m² too low. So the least change is supported only for a change of metal. A single contact angle, fitted to all pairs, does better, at 0.60. Pairs that reacted in the laboratory were left out, though some are allowed here, such as Ti on MgO. The angle was not scored, and the height and the barrier are unchecked. Three pairs that were found later, on Y₂O₃ and BaTiO₃, were missed by 0.4 to 0.6 J/m², and leave those figures nearly as they are. Only 16 of the listed crystals were compared, so the rest are unchecked, as are films of Sb, Bi and compounds.", "properties": {"work of adhesion": {"bar": "missed, with an error in a change of 0.73 J/m² where at most 0.45 was allowed, and 73% of signs right where 80% were needed", "least_change_taken_as_resolved": "0.8 J/m²"}}, "failed": {"a work of adhesion's change between two substrates": "an error in a change of 0.68 J/m², against a bar of 0.45 and 0.60 for predicting no change"}}, "known_limit": "The work to part is the strained film's, while the metal's surface energy is the unstrained one. The contact angle, the cap on the work of adhesion and any interface energy therefore mix the two, and may be biased where the strain changes the film's area by over 5%, as it does in this cell. The size of that bias wasn't calculated.", "work_of_adhesion_J_per_m2": 0.72, "work_to_part_J_per_m2": 0.72, "work_to_part_before_sides_relax_J_per_m2": 0.88, "work_to_part_by_PET_MAD_J_per_m2": 0.49, "given_back_as_sides_relax_J_per_m2": {"film": 0.01, "ceramic": 0.14}, "contact_angle_degrees": 128, "metal_surface_energy_J_per_m2": 1.89, "ceramic_surface_energy_mean_of_both_faces_J_per_m2": 1.05, "first_layer_above_highest_ceramic_atom_angstrom": 2.26, "first_layer_to_nearest_ceramic_atom": {"Pd–F": {"least_angstrom": 2.3, "mean_angstrom": 2.88, "film_atoms": 14, "film_atoms_near_the_least": 6, "near_means_within_angstrom": 0.35}, "Pd–Y": {"least_angstrom": 2.91, "mean_angstrom": 3.53, "film_atoms": 14, "film_atoms_near_the_least": 2, "near_means_within_angstrom": 0.35}}, "in_the_top_angstrom_of_a_cell_of_the_bare_face": "3 F and 1 Y", "area_angstrom2": 87.0, "film_principal_strains": [0.0094, -0.0607], "angle_as_laid_between_film_shortest_in_plane_bond_and_face_shortest_repeat_degrees": 10.2, "k_mesh": [4, 2, 1], "electron_barrier_with_HSE06_edges_eV": 5.24, "ceramic_HSE06_gap_on_its_mesh_eV": 10.32, "barrier_range_over_the_middle_atoms_eV": 1.15, "barrier_definition": "The bulk's HSE06 conduction edge, lined up on the electrostatic potential at the slab's middle atoms, less the slab's r²SCAN+rVV10 Fermi level. The range is the span of those atoms' line-ups. That span is between single sites of a thin, relaxed slab, and isn't the mean's error. In 173 test designs the innermost atoms alone moved the mean by at most about 0.25 eV.", "bulk_HSE06_and_r2SCAN_edges_seconds_on_16_CPUs": 31, "crystals": ["YF₃ is indexed in Pnma, with a = 6.364 Å, b = 6.838 Å, c = 4.347 Å, as DFT relaxed it. It started from the Crystallography Open Database's entry 4124705, which PET-MAD relaxed first."], "structure_relaxed_by_PET_MAD": {"cell_angstrom": [[0.0, 6.838, 0.0], [-12.729, 0.0, 0.0], [0.0, 0.0, 28.222]], "elements": ["F", "F", "F", "F", "F", "F", "Y", "Y", "Y", "Y", "F", "F", "F", "F", "F", "F", "F", "F", "F", "F", "F", "F", "Y", "Y", "Y", "Y", "F", "F", "F", "F", "F", "F", "F", "F", "F", "F", "F", "F", "Y", "Y", "Y", "Y", "F", "F", "F", "F", "F", "F", "F", "F", "F", "F", "F", "F", "Y", "Y", "Y", "Y", "F", "F", "F", "F", "F", "F", "Pd", "Pd", "Pd", "Pd", "Pd", "Pd", "Pd", "Pd", "Pd", "Pd", "Pd", "Pd", "Pd", "Pd", "Pd", "Pd", "Pd", "Pd", "Pd", "Pd", "Pd", "Pd", "Pd", "Pd", "Pd", "Pd", "Pd", "Pd", "Pd", "Pd", "Pd", "Pd", "Pd", "Pd", "Pd", "Pd", "Pd", "Pd", "Pd", "Pd", "Pd", "Pd", "Pd", "Pd", "Pd", "Pd", "Pd", "Pd", "Pd", "Pd", "Pd", "Pd", "Pd", "Pd", "Pd", "Pd"], "positions_angstrom": [[-3.843, 3.184, 5.501], [-10.208, 3.184, 5.501], [-3.842, 0.232, 5.5], [-10.207, 0.232, 5.5], [-6.093, 5.128, 6.167], [-12.457, 5.128, 6.167], [-2.383, 1.709, 6.3], [-8.748, 1.709, 6.3], [-3.988, 5.128, 6.665], [-10.352, 5.128, 6.665], [-0.283, 1.709, 6.825], [-6.647, 1.709, 6.825], [-2.026, 3.858, 6.897], [-8.39, 3.858, 6.897], [-2.026, 6.398, 6.897], [-8.39, 6.398, 6.897], [-5.208, 3.779, 8.04], [-11.573, 3.779, 8.04], [-5.208, 6.478, 8.039], [-11.573, 6.478, 8.039], [-3.347, 1.71, 8.199], [-9.711, 1.71, 8.199], [-0.738, 5.129, 8.245], [-7.102, 5.129, 8.245], [-5.532, 1.71, 8.853], [-11.897, 1.71, 8.853], [-3.043, 5.129, 8.955], [-9.408, 5.129, 8.955], [-1.056, 2.987, 9.094], [-7.421, 2.987, 9.094], [-1.056, 0.432, 9.094], [-7.421, 0.432, 9.094], [-4.214, 2.988, 10.278], [-10.575, 2.994, 10.275], [-4.212, 0.43, 10.277], [-10.572, 0.431, 10.271], [-6.123, 5.134, 10.425], [-12.476, 5.128, 10.418], [-2.344, 1.708, 10.537], [-8.71, 1.715, 10.555], [-3.905, 5.126, 11.092], [-10.275, 5.135, 11.086], [-0.122, 1.71, 11.142], [-6.489, 1.712, 11.134], [-2.02, 3.826, 11.264], [-8.409, 3.84, 11.317], [-2.032, 6.428, 11.287], [-8.4, 6.432, 11.306], [-5.165, 3.874, 12.538], [-11.496, 3.874, 12.561], [-5.14, 6.391, 12.553], [-11.511, 6.389, 12.547], [-3.354, 1.717, 12.544], [-9.755, 1.707, 12.55], [-0.756, 5.122, 12.625], [-7.103, 5.139, 12.654], [-5.456, 1.721, 13.08], [-11.854, 1.706, 13.105], [-2.857, 5.07, 13.298], [-9.15, 5.177, 13.414], [-0.842, 3.105, 13.62], [-7.225, 3.08, 13.608], [-0.857, 0.293, 13.625], [-7.186, 0.366, 13.603], [-11.64, 5.911, 15.839], [-10.746, 10.306, 15.83], [-9.838, 7.86, 15.829], [-14.378, 6.437, 15.862], [-13.455, 3.959, 15.864], [-12.529, 8.353, 15.98], [-17.104, 6.894, 15.828], [-16.19, 4.47, 15.747], [-15.305, 8.861, 15.866], [-19.831, 7.361, 15.89], [-18.899, 4.934, 15.848], [-17.99, 9.343, 15.9], [-21.677, 5.409, 15.787], [-20.738, 9.81, 15.835], [-11.257, 7.489, 18.202], [-10.356, 5.049, 18.158], [-9.438, 9.448, 18.14], [-14.015, 7.986, 18.218], [-13.089, 5.539, 18.156], [-12.172, 9.939, 18.199], [-16.731, 8.464, 18.183], [-15.811, 6.027, 18.148], [-14.918, 10.43, 18.16], [-19.458, 8.963, 18.192], [-18.547, 6.515, 18.173], [-17.619, 4.083, 18.162], [-21.278, 6.999, 18.165], [-20.365, 4.57, 18.156], [-10.924, 9.056, 20.475], [-10.015, 6.614, 20.475], [-9.106, 4.171, 20.475], [-13.652, 9.544, 20.475], [-12.743, 7.102, 20.475], [-11.833, 4.66, 20.475], [-16.379, 10.033, 20.475], [-15.47, 7.59, 20.475], [-14.561, 5.148, 20.475], [-19.107, 10.521, 20.475], [-18.198, 8.079, 20.475], [-17.289, 5.637, 20.475], [-20.925, 8.567, 20.475], [-20.016, 6.125, 20.475], [-11.53, 6.125, 22.722], [-10.621, 10.521, 22.722], [-9.712, 8.079, 22.722], [-14.258, 6.613, 22.722], [-13.349, 4.171, 22.722], [-12.44, 8.567, 22.722], [-16.986, 7.102, 22.722], [-16.076, 4.66, 22.722], [-15.167, 9.056, 22.722], [-19.713, 7.59, 22.722], [-18.804, 5.148, 22.722], [-17.895, 9.544, 22.722], [-21.532, 5.636, 22.722], [-20.622, 10.033, 22.722]]}, "structure_relaxed_by_DFT": {"cell_angstrom": [[0.0, 6.838, 0.0], [-12.729, 0.0, 0.0], [0.0, 0.0, 28.222]], "elements": ["F", "F", "F", "F", "F", "F", "Y", "Y", "Y", "Y", "F", "F", "F", "F", "F", "F", "F", "F", "F", "F", "F", "F", "Y", "Y", "Y", "Y", "F", "F", "F", "F", "F", "F", "F", "F", "F", "F", "F", "F", "Y", "Y", "Y", "Y", "F", "F", "F", "F", "F", "F", "F", "F", "F", "F", "F", "F", "Y", "Y", "Y", "Y", "F", "F", "F", "F", "F", "F", "Pd", "Pd", "Pd", "Pd", "Pd", "Pd", "Pd", "Pd", "Pd", "Pd", "Pd", "Pd", "Pd", "Pd", "Pd", "Pd", "Pd", "Pd", "Pd", "Pd", "Pd", "Pd", "Pd", "Pd", "Pd", "Pd", "Pd", "Pd", "Pd", "Pd", "Pd", "Pd", "Pd", "Pd", "Pd", "Pd", "Pd", "Pd", "Pd", "Pd", "Pd", "Pd", "Pd", "Pd", "Pd", "Pd", "Pd", "Pd", "Pd", "Pd", "Pd", "Pd", "Pd", "Pd", "Pd", "Pd"], "positions_angstrom": [[-3.843, 3.184, 5.501], [-10.208, 3.184, 5.501], [-3.842, 0.232, 5.5], [-10.207, 0.232, 5.5], [-6.093, 5.128, 6.167], [-12.457, 5.128, 6.167], [-2.383, 1.709, 6.3], [-8.748, 1.709, 6.3], [-3.988, 5.128, 6.665], [-10.352, 5.128, 6.665], [-0.283, 1.709, 6.825], [-6.647, 1.709, 6.825], [-2.026, 3.858, 6.897], [-8.39, 3.858, 6.897], [-2.026, 6.398, 6.897], [-8.39, 6.398, 6.897], [-5.208, 3.779, 8.04], [-11.573, 3.779, 8.04], [-5.208, 6.478, 8.039], [-11.573, 6.478, 8.039], [-3.347, 1.71, 8.199], [-9.711, 1.71, 8.199], [-0.738, 5.129, 8.245], [-7.102, 5.129, 8.245], [-5.532, 1.71, 8.853], [-11.897, 1.71, 8.853], [-3.043, 5.129, 8.955], [-9.408, 5.129, 8.955], [-1.056, 2.987, 9.094], [-7.421, 2.987, 9.094], [-1.056, 0.432, 9.094], [-7.421, 0.432, 9.094], [-4.222, 2.991, 10.264], [-10.583, 2.994, 10.257], [-4.223, 0.43, 10.264], [-10.583, 0.429, 10.26], [-6.131, 5.131, 10.406], [-12.488, 5.135, 10.402], [-2.349, 1.71, 10.523], [-8.712, 1.714, 10.534], [-3.908, 5.127, 11.089], [-10.275, 5.134, 11.077], [-0.128, 1.71, 11.123], [-6.495, 1.714, 11.115], [-2.026, 3.828, 11.244], [-8.414, 3.841, 11.277], [-2.04, 6.428, 11.251], [-8.406, 6.432, 11.278], [-5.172, 3.872, 12.517], [-11.508, 3.874, 12.517], [-5.154, 6.392, 12.522], [-11.514, 6.386, 12.531], [-3.374, 1.72, 12.508], [-9.761, 1.707, 12.508], [-0.765, 5.134, 12.591], [-7.117, 5.132, 12.617], [-5.47, 1.718, 13.068], [-11.852, 1.711, 13.084], [-2.871, 5.096, 13.242], [-9.176, 5.16, 13.341], [-0.852, 3.114, 13.551], [-7.258, 3.07, 13.526], [-0.884, 0.325, 13.524], [-7.215, 0.361, 13.545], [-11.636, 5.904, 15.8], [-10.741, 10.298, 15.796], [-9.838, 7.855, 15.784], [-14.368, 6.421, 15.805], [-13.456, 3.951, 15.824], [-12.531, 8.348, 15.923], [-17.097, 6.889, 15.794], [-16.188, 4.455, 15.719], [-15.291, 8.843, 15.808], [-19.823, 7.364, 15.84], [-18.895, 4.934, 15.815], [-17.985, 9.34, 15.866], [-21.665, 5.408, 15.74], [-20.73, 9.811, 15.773], [-11.241, 7.479, 18.141], [-10.336, 5.037, 18.107], [-9.426, 9.434, 18.09], [-14.002, 7.975, 18.155], [-13.078, 5.534, 18.105], [-12.16, 9.936, 18.149], [-16.708, 8.453, 18.129], [-15.798, 6.014, 18.097], [-14.902, 10.419, 18.109], [-19.451, 8.953, 18.132], [-18.535, 6.511, 18.126], [-17.604, 4.074, 18.118], [-21.261, 6.986, 18.108], [-20.356, 4.554, 18.095], [-10.908, 9.053, 20.417], [-9.999, 6.611, 20.417], [-9.09, 4.168, 20.417], [-13.636, 9.541, 20.417], [-12.726, 7.099, 20.417], [-11.817, 4.657, 20.417], [-16.363, 10.03, 20.417], [-15.454, 7.588, 20.417], [-14.545, 5.145, 20.417], [-19.091, 10.518, 20.417], [-18.182, 8.076, 20.417], [-17.272, 5.634, 20.417], [-20.909, 8.564, 20.417], [-20.0, 6.122, 20.417], [-11.514, 6.122, 22.664], [-10.605, 10.518, 22.664], [-9.696, 8.076, 22.664], [-14.242, 6.61, 22.664], [-13.332, 4.168, 22.664], [-12.423, 8.564, 22.664], [-16.969, 7.099, 22.664], [-16.06, 4.657, 22.664], [-15.151, 9.053, 22.664], [-19.697, 7.588, 22.664], [-18.788, 5.145, 22.664], [-17.878, 9.541, 22.664], [-21.515, 5.634, 22.664], [-20.606, 10.03, 22.664]]}, "run_times": ["search of a film's placings with PET-MAD (120 atoms): 64 s on 16 vCPUs (AMD EPYC).", "r²SCAN+rVV10 relaxation of a slab, 5 runs (56 to 120 atoms): 69 to 487 s each on 16 vCPUs (AMD EPYC, Intel Xeon).", "r²SCAN+rVV10 levels of a slab (120 atoms): 216 s on 16 vCPUs (Intel Xeon)."]}